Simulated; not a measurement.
{"formula": "SnGe2Se3", "space_group": "P3m1", "property": "dielectric response", "method": {"name": "r²SCAN perturbation theory for the field, and r²SCAN+rVV10 finite displacements for the vibrations, at 0 K", "program": "dft", "known_error": "In our tests against measurements, in r²SCAN, electronic permittivities of main-group and closed-shell compounds were typically 4% too high (65 crystals), and static ones over 40 were from 6 to 130% too high, the largest worst (8, mostly measured at room temperature)."}, "notes": ["In our tests on crystals that have gaps under 1.5 eV and no Pb or Bi, the electronic permittivity was up to 40% off.", "The indices and the reflectance, at normal incidence, hold well below the gap and above the vibrations, and the polarisability is by Clausius and Mossotti's relation. A single permittivity is a mean over directions, and the single index and the reflectance follow from the mean electronic permittivity. The principal indices are listed lowest first, and the birefringence is their spread.", "Tensors have x along a and y in the plane of a and b, and a Born tensor is that of the atom at its site's listed position, with a row for each direction of the field. An element's sites are numbered in the structure's order.", "The listed frequencies are harmonic, at Γ and transverse, with each degenerate set given once. Stability away from Γ wasn't calculated.", "The static permittivity is for a cell that keeps its shape, so it leaves out any part from a piezoelectric strain.", "The values leave out spin–orbit coupling."], "caution": "Some of these results are doubtful; see the notes after them.", "structure": {"cell": {"a": 4.005, "c": 10.487}, "sites": [["Sn", "1a", 0, 0, 0], ["Ge", "1b", "1/3", "2/3", 0.3425], ["Ge", "1c", "2/3", "1/3", 0.659], ["Se", "1a", 0, 0, 0.5326], ["Se", "1b", "1/3", "2/3", 0.8497], ["Se", "1c", "2/3", "1/3", 0.2155]], "relaxed_in": "r²SCAN+rVV10", "starting_structure": "a calculated one from the Open Quantum Materials Database"}, "values": {"static_permittivity": 90.1, "electronic_permittivity": 27.5, "ionic_permittivity": 62.6, "refractive_index": 5.25, "principal_refractive_indices": [5.142, 5.296, 5.296], "birefringence": 0.154, "reflectance_below_the_gap": 0.462, "electronic_polarisability_Å3_per_formula_unit": 31.2, "static_permittivity_tensor": [[115, 0, 0], [0, 115, 0], [0, 0, 41.1]], "electronic_permittivity_tensor": [[28.0, 0, 0], [0, 28.0, 0], [0, 0, 26.4]], "born_charges_e": [{"site": "Sn", "mean": 4.24, "tensor": [[4.25, 0, 0], [0, 4.25, 0], [0, 0, 4.22]]}, {"site": "Ge1", "mean": 4.41, "tensor": [[5.1, 0, 0], [0, 5.1, 0], [0, 0, 3.03]]}, {"site": "Ge2", "mean": 4.45, "tensor": [[5.09, 0, 0], [0, 5.09, 0], [0, 0, 3.16]]}, {"site": "Se1", "mean": -4.42, "tensor": [[-5.07, 0, 0], [0, -5.07, 0], [0, 0, -3.11]]}, {"site": "Se2", "mean": -4.29, "tensor": [[-4.49, 0, 0], [0, -4.49, 0], [0, 0, -3.88]]}, {"site": "Se3", "mean": -4.4, "tensor": [[-4.89, 0, 0], [0, -4.89, 0], [0, 0, -3.42]]}], "infrared_active_frequencies_cm-1": [52, 61, 84, 86, 95, 140, 143, 150, 194, 202], "permittivity_that_each_adds": [6.81, 0.16, 0.1, 50.6, 0.0, 0.14, 4.75, 0.0, 0.03, 0.0], "other_optical_frequencies_cm-1": [], "highest_polar_longitudinal_frequency_cm-1": 202}, "ground_state": {"method": "r²SCAN+rVV10", "program": "dft", "energy_above_hull_meV_per_atom": 63, "magnetic_order": "none"}, "notes_on_the_results": {"notes": ["The least direct gap is only 0.39 eV in r²SCAN+rVV10, whose gaps are usually too narrow, so the electronic permittivity and the figures that grow with it may be too large. In our tests r²SCAN's ε∞ was 7% above measurement in GaAs, but 29% in Cu₂O, whose band edge has d states.", "Of the 62.6 that the ions add to the mean permittivity, 50.6 comes from the vibration at 86 cm⁻¹ (kinetic energy 53% Se, 26% Ge and 21% Sn) and 6.81 from that at 52 cm⁻¹ (38% Ge, 34% Sn and 27% Se). The polar vibrations' mean frequency, weighted by what each adds and taken over inverse squares, is 80 cm⁻¹.", "The lowest optical vibration's kinetic energy is 38% Ge, 34% Sn and 27% Se, and the highest one's 61% Ge and 39% Se.", "The remaining notes are on the crystal's structure and ground state.", "In r²SCAN+rVV10, a gap as narrow as this crystal's is often half the real one, or less."]}, "run_times": {"this_property": ["r²SCAN+rVV10 finite-difference Γ-point phonons with their ground state (6 atoms, 243 k-points): 76 s on 16 vCPUs (Intel Xeon).", "r²SCAN DFPT permittivity and Born charges with their ground state (6 atoms, 243 k-points, 1,125-point k-mesh for the density and further k-points of its own for the field's response): 2.0 min on 16 vCPUs (AMD EPYC).", "Together these used 53 vCPU-minutes."]}}